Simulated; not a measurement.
{"title": "Al in place of Ga, by its depth in GaAs(001)-c(4×4)β, strained by +3.0% in its plane", "sort": "surface segregation", "process": "epitaxy on GaAs from the vapour, or its doping, pretreatment or contamination", "equation": "Al (deep) + Ga (shallow) → Al (shallow) + Ga (deep)", "surface": "GaAs(001)-c(4×4)β, strained by +3.0% in its plane: blocks of three As dimers on a whole layer of As. It is clean.", "series": [{"series": "surface segregation, as the strain changes (dopant: Al; its sublattice: cation sites; crystal: GaAs; face: (001)-c(4×4)β; cover: none)", "what_changes": "the strain", "here": "strained by +3.0% in its plane"}, {"series": "surface segregation, as the dopant changes (its sublattice: cation sites; crystal: GaAs; face: (001)-c(4×4)β; cover: none; strain: strained by +3.0% in its plane)", "what_changes": "the dopant", "here": "Al"}, {"series": "surface segregation, as the face changes (dopant: Al; its sublattice: cation sites; crystal: GaAs; cover: none; strain: strained by +3.0% in its plane)", "what_changes": "the face", "here": "(001)-c(4×4)β"}], "method": {"slab": "The slab has 14 atomic layers, and was built, before its strain, at the bulk's r²SCAN+rVV10 lattice constants. Its lowest two layers are held, as is the underside's ending of H on three dangling bonds in four. The top's reconstruction and cover were chosen, and weren't tested against others. The dopant was relaxed from the lattice's sites. No other form, such as an interstitial, was searched for. For this record DFT relaxed all but the 28 held atoms of the slab's 122 (AlGa₄₇As₆₂H₁₂), in a periodic cell of 11.63 by 11.63 Å at 90° (1.35 nm²) that is 32.5 Å high.", "dft": "Plane-wave PAW DFT in our DFT code, with a cutoff of 510 eV (around which the plane waves fade out), a 2×2 mesh of k-points shifted from Γ by 0.5 and 0.5 of a step, Gaussian smearing of 0.02 eV and a dipole correction. Structures were converged on r²SCAN+rVV10's own forces, to 0.03 eV/Å unless a doubt says otherwise, by our optimiser, in which a learned potential only chooses the next point. Each energy is then a single point with a search for lower electronic states, magnetic ones included. The values in HSE06-D3(BJ), rev-vdW-DF2, RPBE and ωB97M-V are such single points on r²SCAN+rVV10's structures, and not those methods' own minima or saddles. RPBE has no dispersion term, so can put a state that dispersion binds, as it does a large adsorbed molecule, far too high.", "search": "Each slab was relaxed by DFT from the built lattice, with no search for rebuilt forms, so a lower form may exist."}, "known_errors": ["This sort of step missed our check against measurements. Against 6 measured segregation enthalpies on Si(001) and Ge(001), r²SCAN+rVV10 was off by 0.29 eV on average (53% of their mean size), and too low in 4. On the same structures the error was 0.30 eV (53%) in HSE06-D3(BJ), 0.26 eV (47%) in rev-vdW-DF2, 0.28 eV (51%) in RPBE. Of 9 differences over 0.3 eV between those cases, r²SCAN+rVV10 had the right sign in 8, and was off by 0.39 eV (72%) on average. The references are all one laboratory's, from growth that may not have reached equilibrium, and no compound was checked.", "On our structures, mostly of non-metals, VASP's single points repeated 133 of r²SCAN+rVV10's barriers to 0.008 eV on average (1% of their mean size), and 159 reaction energies to 0.012 eV (1%). A finer k-mesh moved such values by under 0.01 eV on average (under 1%), and by 0.17 eV at most.", "Segregation energies can depend more on the k-mesh than that average, where the dopant gives a carrier. A dopant can also give its carrier to the surface's own states, and its energy then needn't have levelled off by the deep reference's layer.", "Energies are electronic ones, extrapolated to no smearing, with no zero-point, thermal or entropy terms and no spin–orbit coupling. They hold for this slab and coverage, and the slab's size wasn't varied for this case."], "values": [{"quantity": "segregation energy to the third atomic layer", "definition": "The neutral slab's energy with the Al atom there, less that with it in the ninth atomic layer, so it's negative where the shallower site is favoured. There is one Al atom to 135 Å² of the face, so neither state is the dilute bulk's. Where a layer has several such sites, the lowest counts.", "eV": {"r²SCAN+rVV10": 0.02, "HSE06-D3(BJ)": 0.03, "rev-vdW-DF2": 0.05, "RPBE": 0.06, "ωB97M-V": 0.02}, "agreement": "The slab's 4 methods with dispersion agree on the sign, and span 0.03 eV."}, {"quantity": "segregation energy to the fifth atomic layer", "definition": "As for the value before, at this site.", "eV": {"r²SCAN+rVV10": -0.01, "HSE06-D3(BJ)": -0.01, "rev-vdW-DF2": 0.0, "RPBE": 0.0, "ωB97M-V": -0.02}, "agreement": "The slab's 4 methods with dispersion span 0.02 eV."}, {"quantity": "segregation energy to the seventh atomic layer", "definition": "As for the value before, at this site.", "eV": {"r²SCAN+rVV10": 0.0, "HSE06-D3(BJ)": 0.0, "rev-vdW-DF2": 0.0, "RPBE": 0.01, "ωB97M-V": 0.0}, "agreement": "The slab's 4 methods with dispersion span 0.00 eV."}], "states": {"about": "All of these are r²SCAN+rVV10's, unless a key names another method. An atom's number is its place in the cell, and a bonded neighbour is any atom within about 1.3 times the sum of the covalent radii, which at a saddle can be a mere contact. Bader's charges are left out where their basins were doubtful, and on a slab with covalent bonds between like atoms, where their signs can mislead. Löwdin's are on another scale, and are too positive by the electrons that their orbitals miss, as their mean shows. A slab's gap and edges are those of the whole thin slab at its k-points, surface states and underside included, so they aren't the material's own. Those points omit Γ, so they can overstate even the slab's gap, and serve only to compare states. The dipole is the whole cell's, and is positive where its positive end is on top.", "each": [{"state": "Al in the third atomic layer", "formula": "AlGa₄₇As₆₂H₁₂", "forms_relaxed_by_dft": 3, "bonded_neighbours_Å": {"Al18": "As24 2.48, As7 2.49, As25 2.53, As10 2.62"}, "loewdin_charges_e": {"Al18": 0.34, "mean of all atoms": 0.03}, "gap_eV": {"r²SCAN+rVV10": 1.22, "HSE06-D3(BJ)": 1.62}, "band_edges_from_the_vacuum_eV": {"r²SCAN+rVV10": {"highest_filled": -5.38, "lowest_empty": -4.17}, "HSE06-D3(BJ)": {"highest_filled": -5.56, "lowest_empty": -3.95}}, "dipole_e_Å": -0.43, "positions_Å": "As7 4.28 1.22 23.71; As10 7.28 4.47 23.26; Al18 5.68 2.66 22.24; As24 7.21 1.41 20.76; As25 4.26 4.26 20.89"}, {"state": "Al in the fifth atomic layer", "formula": "AlGa₄₇As₆₂H₁₂", "forms_relaxed_by_dft": 3, "bonded_neighbours_Å": {"Al36": "As28 2.45, As42 2.47, As43 2.47, As25 2.53"}, "loewdin_charges_e": {"Al36": 0.36, "mean of all atoms": 0.03}, "gap_eV": {"r²SCAN+rVV10": 1.23, "HSE06-D3(BJ)": 1.64}, "band_edges_from_the_vacuum_eV": {"r²SCAN+rVV10": {"highest_filled": -5.39, "lowest_empty": -4.15}, "HSE06-D3(BJ)": {"highest_filled": -5.57, "lowest_empty": -3.93}}, "dipole_e_Å": -0.43, "positions_Å": "As25 4.26 4.26 20.88; As28 7.22 7.22 20.45; Al36 5.67 5.68 19.33; As42 7.18 4.27 17.97; As43 4.27 7.18 17.96"}, {"state": "Al in the seventh atomic layer", "formula": "AlGa₄₇As₆₂H₁₂", "forms_relaxed_by_dft": 3, "bonded_neighbours_Å": {"Al52": "As60 2.47, As58 2.48, As42 2.49, As44 2.49"}, "loewdin_charges_e": {"Al52": 0.36, "mean of all atoms": 0.03}, "gap_eV": {"r²SCAN+rVV10": 1.23, "HSE06-D3(BJ)": 1.63}, "band_edges_from_the_vacuum_eV": {"r²SCAN+rVV10": {"highest_filled": -5.39, "lowest_empty": -4.16}, "HSE06-D3(BJ)": {"highest_filled": -5.57, "lowest_empty": -3.94}}, "dipole_e_Å": -0.43, "positions_Å": "As42 7.18 4.27 17.96; As44 10.16 7.25 17.95; Al52 8.66 5.77 16.63; As58 10.12 4.31 15.26; As60 7.22 7.22 15.24"}, {"state": "Al in the ninth atomic layer", "formula": "AlGa₄₇As₆₂H₁₂", "forms_relaxed_by_dft": 3, "bonded_neighbours_Å": {"Al68": "As57 2.47, As74 2.47, As75 2.48, As60 2.48"}, "loewdin_charges_e": {"Al68": 0.35, "mean of all atoms": 0.03}, "gap_eV": {"r²SCAN+rVV10": 1.23, "HSE06-D3(BJ)": 1.63}, "band_edges_from_the_vacuum_eV": {"r²SCAN+rVV10": {"highest_filled": -5.39, "lowest_empty": -4.16}, "HSE06-D3(BJ)": {"highest_filled": -5.57, "lowest_empty": -3.94}}, "dipole_e_Å": -0.44, "positions_Å": "As57 4.30 4.31 15.19; As60 7.22 7.22 15.23; Al68 5.76 5.78 13.84; As74 7.21 4.30 12.50; As75 4.32 7.23 12.45"}]}, "run_times": ["r²SCAN+rVV10 relaxation in our DFT code, with the learned potential PET-MAD choosing the steps, 12 runs (122 atoms): 206 to 504 s each on 16 vCPUs (AMD EPYC, Intel Xeon).", "r²SCAN+rVV10 single point in our DFT code, with a search for lower electronic states, 12 runs (122 atoms): 341 to 843 s each on 16 vCPUs (AMD EPYC, Intel Xeon).", "rev-vdW-DF2 single point in our DFT code, with a search for lower electronic states, 4 runs (122 atoms): 549 to 1,066 s each on 16 vCPUs (AMD EPYC 9755, Intel Xeon, Intel Xeon Platinum 8259CL).", "RPBE single point in our DFT code, with a search for lower electronic states, 4 runs (122 atoms): 195 to 321 s each on 16 vCPUs (AMD EPYC, AMD EPYC 9755, Intel Xeon).", "HSE06-D3(BJ) single point in our DFT code, with a search for lower electronic states, 4 runs (122 atoms): 928 to 1,017 s each on 32 vCPUs (AMD EPYC).", "ωB97M-V single point in our DFT code, with a search for lower electronic states, 4 runs (122 atoms): 3,995 to 10,916 s each on 32 vCPUs (AMD EPYC, Intel Xeon)."]}